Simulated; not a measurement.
{"formula": "YMoC2", "space_group": "Pnma", "property": "dilute substitutional solute", "of": {"solute": "Si"}, "method": {"name": "r²SCAN supercell, relaxed in a fixed cell and corrected for its strain", "program": "dft", "known_error": "In pure non-magnetic metals, plain r²SCAN missed 22 measured heats of solution by 0.13 eV on average and up to 0.5, 32 changes of volume by 0.6 Å³ and up to 3.8, with transition metals' the worst, and 18 bindings with a vacancy by 0.07 eV and up to 0.2, and all three heats at saturation were 0.3 to 0.7 eV too high; no compound was checked."}, "notes": ["One atom of Si took the place of one of C or Mo or Y in a supercell of 96 atoms that repeats every 11.4 Å, and the atoms were relaxed in the fixed cell. Each of four unlike sites was calculated.", "An element's sites are numbered in the order in which the structure lists them."], "values": {"replaces": "C", "site": ["C", "4c", 0.221, 0.25, 0.4821], "heat_of_solution_from_its_element_eV": 1.58, "chemical_potential_of_the_replaced_atom_for_that_heat_from_its_element_eV": 0.0, "heat_of_solution_at_saturation_eV": 2.35, "change_of_volume_Å3_per_solute_atom": 12.1}, "structure": {"cell": {"a": 5.704, "b": 3.394, "c": 10.758}, "sites": [["Y", "4c", 0.0873, 0.25, 0.1378], ["Mo", "4c", 0.4011, 0.25, 0.8897], ["C", "4c", 0.1573, 0.25, 0.7526], ["C", "4c", 0.221, 0.25, 0.4821]], "relaxed_in": "r²SCAN", "starting_structure": "a calculated one from the Materials Project"}, "ground_state": {"method": "r²SCAN", "program": "dft", "energy_above_hull_meV_per_atom": 29, "magnetic_order": "none"}, "notes_on_the_results": {"notes": ["Its heat of solution on C2 is 1.58 eV, counted from Si (space group Fd-3m). By these energies the host lies above a mixture of other phases, and so can't grow in equilibrium. The conditions that those would set stand in for its growth, and of them the one that favours the solute most is taken, with a chemical potential, counted from the element at 0 K, of 0.00 eV for C, in equilibrium with elemental C. The heat would be 1.68 eV on Mo, 1.84 eV on C1 and 3.52 eV on Y, in the growth that favours each. At saturation the heat on C2 is 2.35 eV, with chemical potentials, counted from the elements at 0 K, of −0.77 eV for Si and 0.00 eV for C, in equilibrium with solid Y₂Mo₂C₃ (structure by analogy) and solid Y₂Mo₂Si₂C from Alexandria. That heat depends on how stable solid Y₂Mo₂C₃ and solid Y₂Mo₂Si₂C really are, for which only a predicted structure was used. The higher the heat at saturation, the less dissolves. The host lies 29 meV per atom above its competing phases of other formulas, and is taken as level with them for the chemical potentials, which is a convention: setting them by the host and some of those phases could move a heat by many times that much.", "With the Si on C2, relaxing moves the nearest atoms: 3 Mo by 0.14 to 0.24 Å outwards; 1 Y by 0.19 Å outwards. The Si ends 0.05 Å off the site, and as nearest neighbours has 3 Mo at 2.34 to 2.46 Å and 3 Y at 2.61 to 2.72 Å. By the cell's stress and the host's bulk modulus, each atom of Si would swell the crystal by 12.1 Å³, or 93% of a mean atom's volume. For the fixed cell's strain, 0.05 eV has been taken off its energy there. For a large misfit, larger cells changed the heats by up to 0.2 eV in our three tests, and may change them by more. This state has no moments, and no run started with one on the solute.", "On Mo the Si would change the volume by −1.2 Å³, and has 5 C at 1.89 to 2.61 Å. On C1 it would change the volume by +10.0 Å³, and has 2 Mo at 2.28 to 2.35 Å and 4 Y at 2.68 Å. On Y it would change the volume by +1.0 Å³, ends 1.04 Å off the site, and has 3 C at 1.85 Å.", "No site between the atoms was calculated. Each cell was relaxed again after the Si had been pushed 0.3 Å off its place, so that no symmetry could hold it. That gained no more than 0.02 eV. A lower form may still have been missed. Zero-point motion and the entropy of vibrations are left out."]}, "run_times": {"this_property": ["Choice of a supercell: 2 s on 16 vCPUs (AMD EPYC).", "r²SCAN single point, 11 runs: from 8 s (16 atoms, 750 k-points) to 6.2 min (96 atoms, 5×5×5 k-mesh) on 16 vCPUs, summing to 25 min.", "r²SCAN relaxation in a fixed cell, 12 runs (96 atoms, 3×3×3 k-mesh): from 47 s (5 steps) to 5.0 min (10 steps) on 16 vCPUs, summing to 31 min.", "Together these used 15 vCPU-hours.", "Its runs, timed or not, include those on the perfect crystal, but not any shared ones behind its elements' energies and its competing phases."]}}